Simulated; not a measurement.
{"formula": "Na3Bi3US8", "space_group": "R-3m", "property": "Bader charges", "method": {"name": "r²SCAN+rVV10, with Bader's analysis of the density", "program": "our DFT code", "known_error": "In our tests on over 100 crystals, our DFT code's and VASP's mean charges of an element differed by 0.01 e in the median, and by about 0.3 e at most, in perchlorates, where our DFT code's match a calculation with all the electrons."}, "notes": ["A Bader charge is not an oxidation state: in a salt it's usually smaller, and in an alloy it also counts how the atoms share the space.", "Our own script averages the atoms' charges, and gives any maximum of the density on a bond between two like atoms of a non-metal or metalloid to those atoms.", "The values leave out spin–orbit coupling.", "The remaining notes are on the crystal's structure and ground state.", "A partly filled 5f shell has several states in r²SCAN, and a calculation can end in one that is up to 0.1 eV per atom above the lowest, with another gap and another ranking of the magnetic orders.", "The ground state's moments on uranium are the spins alone, without the orbital moments that spin–orbit coupling brings. The real moments on uranium, and their order, may be quite different, or they may vanish.", "r²SCAN puts the filled 5f levels of uranium too high and the empty ones too low, so the real gap may be much wider than r²SCAN's.", "The ground state's band edges weren't searched for again with spin–orbit coupling, so its gap with that may be too wide. The ground state's two gaps alone don't show whether spin–orbit coupling has inverted the bands.", "With spin–orbit coupling a gap in r²SCAN+rVV10 is usually too narrow, unless the bands are inverted, so it needn't be nearer the real one than the gap without.", "r²SCAN+rVV10 can choose the wrong magnetic order, or give one to a crystal that really has none."], "caution": "The crystal's structure or ground state is in some doubt; see the notes after the results.", "structure": {"cell": {"a": 8.075, "c": 19.939}, "sites": [["Na", "9d", 0.5, 0, 0.5], ["Bi", "9e", 0.5, 0, 0], ["U", "3a", 0, 0, 0], ["S", "6c", 0, 0, 0.2528], ["S", "18h", 0.1608, 0.8392, 0.0766]], "relaxed_in": "r²SCAN+rVV10", "starting_structure": "a calculated one from the Alexandria database"}, "values": {"mean_charges_e": {"Na": 0.86, "Bi": 1.39, "U": 2.1, "S": -1.11}, "mean_basin_volumes_Å3": {"Na": 9.4, "Bi": 21.8, "U": 19.5, "S": 32.5}}, "ground_state": {"method": "r²SCAN+rVV10", "program": "our DFT code", "energy_above_hull_meV_per_atom": 22, "magnetic_order": "antiferromagnetic"}, "notes_on_the_results": {"notes": ["The remaining notes are on the crystal's structure and ground state.", "In its magnetic order, a distortion strains the crystal by up to 0.3%, which is averaged out in the structure that is given."]}, "run_times": {"this_property": ["Our DFT code, r²SCAN+rVV10 single point with Bader charges (30 atoms, 60 k-points, spin-polarised): 4.6 min on 16 vCPUs (Intel Xeon)."]}}